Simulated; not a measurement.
{"formula": "Cu2Ga2Te3S", "space_group": "C2", "property": "point defect", "of": {"defect": "Cu on Ga's site"}, "method": {"name": "r²SCAN+rVV10 supercell at one k-point, searched from several starting structures in PBEsol, corrected for its size, and set against HSE06's band edges", "program": "VASP 6.6.1, with our DFT code for the band edges and the permittivity, and pydefect 0.10.1 for the correction", "known_error": "This sort of defect wasn't checked systematically, but donors' levels deeper than 0.1 eV were 0.4 eV from measured ones on average, and anion vacancies' 0.6 eV; formation energies were 0.5 eV off for Schottky and Frenkel pairs, nearly all in halides, and a like calculation of neutral oxygen vacancies was 0.8 eV off."}, "notes": ["Charges from +2 to −4 were calculated, in a supercell of 48 atoms whose images lie 10.9 Å apart. There, at one mean-value k-point, away from Γ, VASP relaxed 24 defect structures with PBEsol, and then, with r²SCAN+rVV10, the best at each charge that the defect held. A relaxation stops, often at its first step in the second functional, once it is predicted to gain under 4 meV more in the first or 8 meV in the second, and that gain is counted. One that runs out of steps may have up to 50 meV left. The size correction (after Kumagai and Oba) uses a static permittivity of 12.4 to 13.4 by axis.", "The remaining notes are on the crystal's structure and ground state.", "r²SCAN+rVV10 puts Cu's and Ag's filled d levels too high, so such a compound's gap is typically 0.6 to 1.1 eV too narrow, and can close."], "caution": "Some of these results are doubtful; see the notes after them.", "structure": {"cell": {"a": 12.885, "b": 5.837, "c": 5.816, "beta": 116.17}, "sites": [["Cu", "4c", 0.113, 0, 0.8357], ["Ga", "4c", 0.1194, 0.4545, 0.3866], ["Te", "2a", 0, 0.7312, 0], ["Te", "4c", 0.2495, 0.7221, 0.7656], ["S", "2b", 0, 0.2252, 0.5]], "relaxed_in": "r²SCAN+rVV10", "starting_structure": "a calculated one, made by putting other elements into a structure from the Materials Project or the Crystallography Open Database and relaxing it with the learned potential PET-OMat"}, "values": {"host_band_gap_eV": 1.48, "stable_charges": [0, -1, -2], "transition_levels": [{"charges": "0/-1", "above_valence_band_eV": 0.14, "below_conduction_band_eV": 1.34, "kind": "probably a shallow acceptor"}, {"charges": "-1/-2", "above_valence_band_eV": 0.45, "below_conduction_band_eV": 1.03}], "formation_energy_with_fermi_level_at_valence_band_top_eV": {"0": 0.95, "-1": 1.09, "-2": 1.53}, "formation_energy_with_fermi_level_in_mid_gap_eV": 0.06, "growth_for_these_energies": {"favours_the_defect": "most", "chemical_potentials_from_elements_at_0_K_eV": {"Cu": -0.06, "Ga": -1.02}, "in_equilibrium_with": ["the phases into which the crystal would decompose, in its place", "solid CuGaTe₂ from the Materials Project", "solid Cu₂GaTe₃ from Alexandria"]}, "opposite_growth": {"chemical_potentials_from_elements_at_0_K_eV": {"Cu": -0.02, "Ga": -0.4}, "in_equilibrium_with": ["the phases into which the crystal would decompose, in its place", "solid CuGaTe₂ from the Materials Project", "solid GaTe from the Materials Project"], "adds_to_formation_energy_eV": 0.58}, "unpaired_electrons": {"0": null, "-1": 1, "-2": 0}}, "ground_state": {"method": "r²SCAN+rVV10", "program": "our DFT code", "energy_above_hull_meV_per_atom": 29, "magnetic_order": "none"}, "notes_on_the_results": {"notes": ["Aligned by the mean electrostatic potential, HSE06's valence-band top lies 0.46 eV below r²SCAN+rVV10's, and its conduction-band bottom 0.20 eV above r²SCAN+rVV10's, whose gap is 0.81 eV with the supercell's settings. These values leave out spin–orbit coupling, which narrows the ground state's gap by 0.09 eV. Unless it is said below, a deep level stays put while those edges move, so its depth changes by that edge's shift.", "At a charge of 0 and −1 the hole has a wide orbital made of the band's own states, so that hole's energy is counted from the valence-band top, and moves with it from r²SCAN to HSE06.", "At a charge of −2, it has 1 S at 2.25 Å and 3 Te at 2.57 Å, where Ga had 1 S at 2.34 Å and 3 Te at 2.61 to 2.64 Å. At a charge of −1, with one unpaired electron, it has 1 S at 2.26 Å and 3 Te at 2.57 Å, where Ga had 1 S at 2.34 Å and 3 Te at 2.61 to 2.64 Å. At a charge of 0, it has 1 S at 2.26 Å and 3 Te at 2.55 to 2.58 Å, where Ga had 1 S at 2.34 Å and 3 Te at 2.61 to 2.64 Å.", "These energies put the crystal 29 meV per atom above its competing phases of other formulas, which is within the functional's error, so it is taken as level with them, which narrows the chemical potentials' range or fixes them.", "The following capture's numbers are only for information, and aren't settled, since a carrier has a wide orbital, which so small a cell confines. At a charge of −1 the defect can capture an electron from the conduction-band bottom, which frees 1.03 eV. The atoms then move, by 1.2 amu^½ Å in mass-weighted distance, and give 0.04 eV to phonons, so the emission peaks at 0.99 eV. Of that relaxation, 0.02 eV is the correction for the cell's size, mostly for the ions' polarisation beyond it. The motion and its forces are only those within the cell. They relax too little within the cell for the phonons' energy to be told from noise, but by a classical estimate the band is 0.11 eV wide at half its height at 300 K. As it came, that energy is 23 meV, for a Huang–Rhys factor of 1.9, which is only for information. The two states' parabolas cross 5.5 eV up, which is the classical barrier to capture without light. Any error in HSE06's gap passes into these energies.", "Where Cu has a partly filled d or f shell, its levels are less sure, since r²SCAN misplaces such a shell. The spin isn't settled, since with two unpaired electrons the charge of 0 lies only about 0.06 eV higher than with none.", "With the Fermi level at the valence-band top, the formation energy is 1.12 eV at a charge of +1 and 5.95 eV at −4. By these runs those charges are never stable, and in a larger cell the defect may not keep them.", "With the Fermi level less than 0.71 eV below the conduction-band bottom its energy is below zero, so it would form until it had pushed the Fermi level back.", "The level (0/−1) is probably shallow, since nearly all of its depth is the correction for the cell's size. Each charge's spin was chosen at a k-point that splits degenerate levels, and in PBEsol unless another came close there, so a higher one may be the true one. Only the nearest neighbours are listed, so longer bonds may be left out."]}, "run_times": {"this_property": ["Our DFT code, r²SCAN single point, 2 runs (8 atoms): 10 s (48 k-points) and 20 s (200 k-points) on 4 vCPUs (AMD EPYC).", "Our DFT code, r²SCAN single point with band energies, 2 runs (8 atoms): 8 s (5×5×5 k-mesh, bands at 4 k-points) and 17 s (135 k-points, bands at 179 k-points) on 16 vCPUs.", "Our DFT code, r²SCAN single point with band energies (8 atoms, 135 k-points, bands at 5 k-points): 18 s on 4 vCPUs (AMD EPYC).", "Our DFT code, HSE06 single point with band energies (8 atoms, 75 k-points, bands at 2 k-points): 91 s on 16 vCPUs (AMD EPYC).", "Our DFT code, r²SCAN DFPT Γ-point phonons, permittivity and Born charges with their ground state (8 atoms, 135 k-points, 320-point k-mesh for the density and further k-points of its own for the field's response): 5.6 min on 4 vCPUs (AMD EPYC 9R45).", "pydefect, finite-size charge corrections, 28 runs: 2 to 3 s each on 4 vCPUs, summing to 61 s.", "Its runs, timed or not, include those on the perfect crystal, and any on an element, but not those behind its hull of competing phases."]}}